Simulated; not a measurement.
{"series": "Binding of C₂O₄²⁻, to give Zn(II) with n × oxalate, at a net charge of +2 − 2n", "what_changes": "the number of ligands, n", "about": "These values are gathered from the members' own records, and the series may have further members that aren't given here. A pair of members is compared in the methods that have both. The methods disagree on it if two put it in opposite orders, each by more than any stated margin, and it's otherwise too close to tell if one is within that margin. Signs are counted likewise. A percentage is null where the mean size is within the margin. Agreement between methods doesn't show that they're right.", "quantities": [{"quantity": "log₁₀ K of binding, with 12 outer waters", "methods_and_checks": ["Single points in def2-TZVPD and SMD water, with any CCSD(T) in a local approximation (DLPNO) and near its basis limit, on B3LYP-D4's structures and vibrations of the lowest forms that a learned potential proposed, at 25 °C. Any CCSD(T) has ωB97M-V's outer waters. All methods share their arrangements, which scatter by about 6 kJ/mol a solute, so small differences between members may be chance. Against 553 binding constants that were measured, or follow from measured constants, ωB97M-V's values with 12 outer waters were 2.5 powers of ten off on average (50% of their mean size), with a mean error of +1.8. The other methods' average misses were: PBE0-D3(BJ) 3.3, r²SCAN-D4 2.9, CCSD(T) 2.5 (on 131). Between like-charged cases that differ only in the ion or the ligand, the 2741 changes were off by 67% of their measured mean size, and 92% of the 1754 of a power of ten or more had the right sign. Within one oxidation state, the 2708 changes were off by 67% of their measured mean size, and 92% of the 1736 of a power of ten or more had the right sign. The check of ωB97M-V, whose marks were 2 powers of ten, 50% and 85%, was missed."], "members": [{"member": "n = 1", "note": "[Zn(H₂O)₆]²⁺ + C₂O₄²⁻ ⇌ [Zn(C₂O₄)(H₂O)₄] + 2 H₂O.", "ωB97M-V": 6.1, "PBE0-D3(BJ)": 6.7, "r²SCAN-D4": 6.1, "CCSD(T)": 7.8}, {"member": "n = 2", "note": "[Zn(C₂O₄)(H₂O)₄] + C₂O₄²⁻ ⇌ [Zn(C₂O₄)₂(H₂O)]²⁻ + 3 H₂O.", "ωB97M-V": 3.6, "PBE0-D3(BJ)": 5.6, "r²SCAN-D4": 3.5, "CCSD(T)": 5.1}], "agreement": {"margin": 0.5, "all methods": {"on_each_member's_sign": {"agree": 2, "disagree": 0}, "on_each_pair's_order": {"agree": 1, "disagree": 0}}, "PBE0-D3(BJ) against ωB97M-V": {"on_each_member's_sign": {"agree": 2, "disagree": 0}, "on_each_pair's_order": {"agree": 1, "disagree": 0}, "mean_difference": 1.3, "mean_absolute_difference_as_percent_of_the_mean_size": 26.8, "mean_absolute_difference_in_changes_between_members_as_percent_of_their_mean_size": 56.0}, "r²SCAN-D4 against ωB97M-V": {"on_each_member's_sign": {"agree": 2, "disagree": 0}, "on_each_pair's_order": {"agree": 1, "disagree": 0}, "mean_difference": -0.05, "mean_absolute_difference_as_percent_of_the_mean_size": 1.0, "mean_absolute_difference_in_changes_between_members_as_percent_of_their_mean_size": 4.0}, "CCSD(T) against ωB97M-V": {"on_each_member's_sign": {"agree": 2, "disagree": 0}, "on_each_pair's_order": {"agree": 1, "disagree": 0}, "mean_difference": 1.6, "mean_absolute_difference_as_percent_of_the_mean_size": 33.0, "mean_absolute_difference_in_changes_between_members_as_percent_of_their_mean_size": 8.0}}}, {"quantity": "log₁₀ K of binding, with no outer waters", "methods_and_checks": ["Single points in def2-TZVPD and SMD water, with any CCSD(T) in a local approximation (DLPNO) and near its basis limit, on B3LYP-D4's structures and vibrations of the lowest forms that a learned potential proposed, at 25 °C. Each species' form was chosen by ωB97M-V, allowing for outer waters, and so needn't be its lowest without them, or in another method. Against 553 binding constants that were measured, or follow from measured constants, ωB97M-V's values with no outer waters were 9.3 powers of ten off on average (185% of their mean size), with a mean error of +9.3. The other methods' average misses were: PBE0-D3(BJ) 10.0, r²SCAN-D4 10.1, LC-ωPBE-D3(BJ) 10.4, CCSD(T) 9.1 (on 188). Between like-charged cases that differ only in the ion or the ligand, the 2741 changes were off by 121% of their measured mean size, and 93% of the 1754 of a power of ten or more had the right sign. Within one oxidation state, the 2708 changes were off by 120% of their measured mean size, and 93% of the 1736 of a power of ten or more had the right sign. The check of ωB97M-V, whose marks were 2 powers of ten, 50% and 85%, was missed."], "members": [{"member": "n = 1", "note": "[Zn(H₂O)₆]²⁺ + C₂O₄²⁻ ⇌ [Zn(C₂O₄)(H₂O)₄] + 2 H₂O.", "ωB97M-V": 13.4, "PBE0-D3(BJ)": 13.0, "r²SCAN-D4": 13.2, "LC-ωPBE-D3(BJ)": 13.7, "CCSD(T)": 15.1}, {"member": "n = 2", "note": "[Zn(C₂O₄)(H₂O)₄] + C₂O₄²⁻ ⇌ [Zn(C₂O₄)₂(H₂O)]²⁻ + 3 H₂O.", "ωB97M-V": 11.7, "PBE0-D3(BJ)": 12.1, "r²SCAN-D4": 11.2, "LC-ωPBE-D3(BJ)": 13.1, "CCSD(T)": 13.3}], "agreement": {"margin": 0.5, "all methods": {"on_each_member's_sign": {"agree": 2, "disagree": 0}, "on_each_pair's_order": {"agree": 1, "disagree": 0}}, "PBE0-D3(BJ) against ωB97M-V": {"on_each_member's_sign": {"agree": 2, "disagree": 0}, "on_each_pair's_order": {"agree": 1, "disagree": 0}, "mean_difference": 0.0, "mean_absolute_difference_as_percent_of_the_mean_size": 3.2, "mean_absolute_difference_in_changes_between_members_as_percent_of_their_mean_size": 47.1}, "r²SCAN-D4 against ωB97M-V": {"on_each_member's_sign": {"agree": 2, "disagree": 0}, "on_each_pair's_order": {"agree": 1, "disagree": 0}, "mean_difference": -0.35, "mean_absolute_difference_as_percent_of_the_mean_size": 2.8, "mean_absolute_difference_in_changes_between_members_as_percent_of_their_mean_size": 17.6}, "LC-ωPBE-D3(BJ) against ωB97M-V": {"on_each_member's_sign": {"agree": 2, "disagree": 0}, "on_each_pair's_order": {"agree": 1, "disagree": 0}, "mean_difference": 0.85, "mean_absolute_difference_as_percent_of_the_mean_size": 6.8, "mean_absolute_difference_in_changes_between_members_as_percent_of_their_mean_size": 64.7}, "CCSD(T) against ωB97M-V": {"on_each_member's_sign": {"agree": 2, "disagree": 0}, "on_each_pair's_order": {"agree": 1, "disagree": 0}, "mean_difference": 1.65, "mean_absolute_difference_as_percent_of_the_mean_size": 13.1, "mean_absolute_difference_in_changes_between_members_as_percent_of_their_mean_size": 5.9}}}, {"quantity": "the product's shortest bond from the centre to that ligand, in Å", "methods_and_checks": ["B3LYP-D4 in C-PCM water, with no outer waters. Each species' form was chosen by ωB97M-V, allowing for outer waters, and so needn't be its lowest without them, or in another method."], "members": [{"member": "n = 1", "note": "In [Zn(C₂O₄)(H₂O)₄].", "B3LYP-D4": 2.065}, {"member": "n = 2", "note": "In [Zn(C₂O₄)₂(H₂O)]²⁻.", "B3LYP-D4": 2.031}]}]}